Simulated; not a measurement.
{"formula": "Mg3HgSe4", "space_group": "Pmn2_1", "property": "surface energy and band edges", "of": {"face": "(0 1 0)", "termination": "MgHgSe2, with Mg2Se2 at 1.22 Å beneath it as cut"}, "method": {"name": "r²SCAN+rVV10 on a slab, with HSE06 for the band edges that are marked so", "program": "dft", "known_error": "In our tests on ten faces, ionisation energies were on average 0.4 eV off in HSE06 and 0.8 in r²SCAN, and up to 1.1 and 1.7 too low (MgO), and seven faces' affinities 0.3 and 0.4 eV off on average, and up to 0.9 and 1.2; the surface energy is untested."}, "notes": ["The cut breaks 3.4 Hg–Se (2.68 Å) and 3.4 Mg–Se (2.56 Å) bonds per nm², for the two new faces together.", "The slab is bare and stoichiometric. A learned potential (PET-OMat) chose its cut and starting positions, from which r²SCAN+rVV10 relaxed it, with its middle held. A reconstruction may have been missed.", "The values leave out spin–orbit coupling.", "The remaining notes are on the crystal's structure and ground state.", "The gap in r²SCAN+rVV10 is typically 20 to 30% too narrow, by our tests."], "values": {"surface_energy_J_per_m2": 0.44, "ionisation_energy_eV": 6.45, "electron_affinity_eV": 4.35, "ionisation_energy_hse06_eV": 6.74, "electron_affinity_hse06_eV": 4.17, "gap_at_face_eV": 2.1, "tensile_surface_stress_averaged_over_directions_N_per_m": 0.1, "outer_atoms_move_out_from_slab_middle_A": {"Se": 0.2, "Mg": -0.55, "Hg": -0.63}}, "structure": {"cell": {"a": 8.466, "b": 7.33, "c": 6.896}, "sites": [["Mg", "2a", 0, 0.1674, 0], ["Mg", "4b", 0.2496, 0.3337, 0.4996], ["Hg", "2a", 0, 0.833, 0.5028], ["Se", "2a", 0, 0.1767, 0.372], ["Se", "2a", 0, 0.8342, 0.8905], ["Se", "4b", 0.2425, 0.3378, 0.8718]], "relaxed_in": "r²SCAN+rVV10", "starting_structure": "a calculated one from the Alexandria database", "slab": {"atoms": 48, "thickness_A": 22.0, "surface_cell": {"a": 6.9, "b": 8.47, "gamma": 90.0}}}, "ground_state": {"method": "r²SCAN+rVV10", "program": "dft", "energy_above_hull_meV_per_atom": 30, "magnetic_order": "none"}, "run_times": {"this_property": ["The learned potential PET-OMat, first guess at the structure, which DFT may not use (16 atoms): 7 s on 4 vCPUs (AMD EPYC).", "The learned potential PET-OMat, screening and relaxations of candidate slabs, 3 runs (at most 128 atoms): from 41 s (1 face) to 6.3 min (13 faces) on 16 vCPUs (Intel Xeon), summing to 8.1 min.", "r²SCAN+rVV10 relaxation in a fixed cell, 8 runs (cell with vacuum): from 25 s (32 atoms, 6 k-points, 4 steps) to 59 s (48 atoms, 6 k-points, 7 steps) on 16 vCPUs (AMD EPYC), summing to 5.5 min.", "r²SCAN+rVV10 single point, 10 runs (cell with vacuum): from 7 s (32 atoms, 4 k-points) to 34 s (48 atoms, 9 k-points) on 16 vCPUs (AMD EPYC), summing to 3.8 min.", "r²SCAN+rVV10 single point, 6 runs: from 19 s (16 atoms, 36 k-points) to 64 s (32 atoms, 4 k-points, cell with vacuum) on 4 vCPUs (AMD EPYC), summing to 4.0 min.", "r²SCAN+rVV10 single point with band energies, 4 runs (48 atoms, cell with vacuum): from 57 s (6 k-points, bands at 14 k-points) to 74 s (9 k-points, bands at 20 k-points) on 16 vCPUs (AMD EPYC), summing to 4.3 min.", "r²SCAN+rVV10 single point with band energies, 2 runs (16 atoms, bands at 1 k-point): 19 s (3×3×3 k-mesh) and 25 s (36 k-points) on 4 vCPUs (AMD EPYC).", "HSE06 single point with band energies (16 atoms, 36 k-points, bands at 1 k-point): 59 s on 16 vCPUs (AMD EPYC).", "HSE06 single point, 4 runs (32 atoms, 4 k-points, cell with vacuum): 48 to 75 s each on 16 vCPUs (AMD EPYC), summing to 4.3 min.", "Together these used 7.5 vCPU-hours.", "These runs were for 4 cuts of its faces together."]}}